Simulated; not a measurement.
{"formula": "AgMnBr5", "space_group": "P1", "property": "a calculation that gave no result", "of": {"calculation": "the peeling of one layer"}, "method": {"name": "the peeling of one layer, for the crystal as relaxed in r²SCAN+U+rVV10 (U = 1.7 eV on Mn)", "program": "The DFT code for the ground state"}, "notes": ["The remaining notes are on the crystal's structure and ground state.", "In our tests on five chlorides and bromides, the gap in r²SCAN with a U was up to 1.5 eV too narrow.", "r²SCAN+U+rVV10 can choose the wrong magnetic order, or give one to a crystal that really has none."], "caution": "Some of these results are doubtful; see the notes after them.", "structure": {"cell": {"a": 6.351, "b": 6.81, "c": 10.639, "alpha": 108.65, "beta": 97.11, "gamma": 105.13}, "sites": [["Ag", "1a", 0, 0, 0], ["Ag", "1a", 0.2639, 0.0592, 0.4532], ["Mn", "1a", 0.5815, 0.0018, 0.7652], ["Mn", "1a", 0.6688, 0.9974, 0.2468], ["Br", "1a", 0.027, 0.2557, 0.2459], ["Br", "1a", 0.2875, 0.7667, 0.2279], ["Br", "1a", 0.3, 0.6893, 0.5911], ["Br", "1a", 0.3937, 0.253, 0.715], ["Br", "1a", 0.4386, 0.0543, 0.9952], ["Br", "1a", 0.6125, 0.3159, 0.4124], ["Br", "1a", 0.7201, 0.6925, 0.0716], ["Br", "1a", 0.817, 0.7581, 0.7518], ["Br", "1a", 0.8487, 0.8941, 0.4471], ["Br", "1a", 0.9309, 0.3073, 0.8872]], "relaxed_in": "r²SCAN+U+rVV10 (U = 1.7 eV on Mn)", "starting_structure": "a calculated one from the Alexandria database"}, "ground_state": {"method": "r²SCAN+U+rVV10", "program": "dft", "energy_above_hull_meV_per_atom": 117, "magnetic_order": "antiferromagnetic"}, "notes_on_the_results": {"notes": ["Those differ slightly, which adds to the error of any difference between the runs, and can by itself fail a check.", "One of the crystal's layers was to be taken out into vacuum, but its electrons with a U went into other orbitals than they fill in the crystal.", "The remaining notes are on the crystal's structure and ground state.", "The crystal's relaxation began in space group C2/c with 14 atoms in the primitive cell, and didn't keep that symmetry.", "The pattern of the opposed spins is in doubt, since the order that was lowest in rougher runs seems to lack a change of structure by which the ground state gained."]}, "run_times": {"this_calculation": ["r²SCAN+U+rVV10 single point, 2 runs (28 atoms, spin-polarised): 80 s (10 k-points, cell with vacuum) and 1.8 min (60 k-points) on 16 vCPUs (Intel Xeon).", "r²SCAN+U+rVV10 relaxation in a fixed cell, 2 runs (28 atoms, 10 k-points, spin-polarised, cell with vacuum): 3.5 min (7 steps) and 4.3 min (30 steps) on 16 vCPUs.", "r²SCAN+U+rVV10 relaxation in a fixed cell, 6 runs (28 atoms, 10 k-points, spin-polarised, cell with vacuum): from 40 min (8 steps) to 2.1 h (21 steps) on 32 vCPUs (Intel Xeon), summing to 7.7 h.", "Together these used 248 vCPU-hours."]}}